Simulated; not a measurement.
{"formula": "K3Sr2PaS6", "space_group": "C2/m", "property": "effective masses", "method": {"name": "r²SCAN+rVV10 without spin–orbit coupling or phonons, as the bare bands' conductivity masses, averaged over each edge's carriers at 300 K", "program": "The DFT code and BoltzTraP2 26.3.1"}, "notes": ["A carrier's mass is the harmonic mean over directions.", "The distance to the next band is the least at one k-point, among the states within 0.1 eV of the edge.", "A density-of-states mass gives the effective density of states at 300 K, and can lie under the conductivity mass where a band isn't parabolic.", "Values are capped at 50 mₑ. A heavier mass is only rough, and the interpolation's noise can make it far too light.", "In reality an actinide's 5f bands are much changed by spin–orbit coupling and by correlation, which are left out, so the figures for any edge that is made of them are only a rough guide.", "Coordinates of k are in the reciprocal axes of the conventional cell.", "The remaining notes are on the crystal's structure and ground state.", "Few compounds of Pa have been made, so a missing competing phase is likelier than usual.", "The gap in r²SCAN+rVV10 is typically 20 to 30% too narrow, by our tests.", "With spin–orbit coupling a gap in r²SCAN+rVV10 is usually too narrow, so it needn't be nearer the real one than the gap without."], "caution": "Some of these results are doubtful; see the notes after them.", "structure": {"cell": {"a": 7.319, "b": 12.659, "c": 7.633, "beta": 108.74}, "sites": [["K", "2a", 0, 0, 0], ["K", "4g", 0, 0.3279, 0], ["Sr", "4h", 0, 0.1662, 0.5], ["Pa", "2d", 0, 0.5, 0.5], ["S", "4i", 0.2699, 0, 0.7098], ["S", "8j", 0.2212, 0.3488, 0.7101]], "relaxed_in": "r²SCAN+rVV10", "starting_structure": "a calculated one from the Alexandria database"}, "values": {"electron_mass_mₑ": "over 50", "electron_masses_by_direction_mₑ": {"at 2° from a": "over 50", "along b": "over 50", "at 2° from the normal to the ab plane": "over 50"}, "electron_density_of_states_mass_mₑ": 21, "effective_density_of_conduction_states_at_300_K_per_cm3": 2.4e+21, "conduction_bottom_at": "zone-boundary point k = (0, 1, 0.5)", "distance_to_the_next_conduction_band_eV": 0.16, "hole_mass_mₑ": 2.9, "hole_masses_by_direction_mₑ": {"at 3° from a": 1.8, "along b": 2.4, "at 3° from the normal to the ab plane": 13}, "hole_density_of_states_mass_mₑ": 6.3, "effective_density_of_valence_states_at_300_K_per_cm3": 4e+20, "valence_top_at": "zone-boundary point k = (0.5, 0.5, −0.5)", "distance_to_the_next_valence_band_eV": 0.14}, "ground_state": {"method": "r²SCAN+rVV10", "program": "dft", "energy_above_hull_meV_per_atom": 0, "magnetic_order": "none"}, "notes_on_the_results": {"notes": ["Electrons, whose edge lies at the zone-boundary point k = (0, 1, 0.5): 56 mₑ at 2° from a, 57 along b and 160 at 2° from the normal to the ab plane, with a harmonic mean of 73. Their density-of-states mass, with all bands and valleys, is 21.2 mₑ. At the edge's own wavevector, the next band lies 0.33 eV higher. Among the states within 0.1 eV of the edge, that vertical distance falls to about 0.16 eV.", "The valence band comes within 0.02 eV of its top at the zone-boundary point k = (0, 1, 0.5) too."], "on_the_method": {"known_error": "We have no test on bands as narrow as its electrons', whose masses depend strongly on the functional, and whose real carriers often hop as small polarons."}}, "run_times": {"this_property": ["r²SCAN+rVV10 single point with band energies, 5 runs (12 atoms, 30 k-points): from 10 s (bands at 55 k-points) to 43 s (bands at 320 k-points) on 16 vCPUs, summing to 1.9 min.", "BoltzTraP2, band interpolation and Boltzmann transport (12 atoms, 11 bands, 493 irreducible k-points): 7 s on 4 vCPUs (Intel Xeon).", "Together these used 31 vCPU-minutes."]}}